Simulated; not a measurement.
{"formula": "Ba2Pd4SnBi3", "space_group": "P-4m2", "property": "orbital make-up of the electronic states", "method": {"name": "r²SCAN+rVV10, with Löwdin's projections of the states", "program": "our DFT code", "known_error": "In our tests on 61 crystals, our DFT code and VASP agreed within 0.05 eV on a centre and 1 point on a share nine times in ten, but another choice of orbitals often changes a share by 10 to 60% of itself, and typically moves a centre by 0.1 eV, or by 0.3 for an early metal's d and 0.7 for a metal's p."}, "notes": ["Our DFT code projects the states on free atoms' orbitals, made orthogonal by Löwdin's method, and our own script averages over energy, so counts and shares are approximate.", "A shell's centre is the mean energy of the middle 80% of its filled states, over all its element's atoms, and its marks are the means around their 10% and 90% points. Its count includes its share of the bonds, so a formally empty shell has one too.", "Energies are from the Fermi level, and states are counted down to −12 eV, or −17 for Ba 5p, Sn 5s, Sn 5p, Bi 6s and Bi 6p. A shell may have gaps between its marks, so its centre is a mean and needn't be a level. Weight in a distant band can pull a mark far out, and the centre too.", "Densities of states are of both spins, and are converged to about 5%, except beside narrow peaks and in dips. Those at the Fermi level are averaged over about 0.1 eV, so beside a steep edge they take in its tail.", "The rest of the states lies in shells that aren't named, such as most elements' outer s, or in no orbital, as between the atoms. Most metals' empty p shells aren't projected on, so their neighbours' counts and shares take in part of that weight.", "The empty d shell of Ba is projected on for the shares, and not for the counts.", "The d shell of Ba is wide enough to take in part of the neighbours' states, so its weight at the Fermi level can be too high.", "These states are calculated without spin–orbit coupling, which would split Ba 5p, Bi 6p and Sn 5p."], "values": {"filled_shells": {"Ba 5p": {"electrons_per_atom": 6.0, "centre_eV": -13.58, "lower_mark_eV": -13.8, "upper_mark_eV": -12.9}, "Pd 4d": {"electrons_per_atom": 9.4, "centre_eV": -3.0, "lower_mark_eV": -4.2, "upper_mark_eV": -1.6}, "Sn 5s": {"electrons_per_atom": 1.6, "centre_eV": -7.21, "lower_mark_eV": -8.4, "upper_mark_eV": -1.8}, "Sn 5p": {"electrons_per_atom": 2.9, "centre_eV": -2.6, "lower_mark_eV": -6.4, "upper_mark_eV": -0.4}, "Bi 6s": {"electrons_per_atom": 1.8, "centre_eV": -11.18, "lower_mark_eV": -12.0, "upper_mark_eV": -6.3}, "Bi 6p": {"electrons_per_atom": 3.7, "centre_eV": -2.89, "lower_mark_eV": -5.0, "upper_mark_eV": -0.5}}, "states_at_the_fermi_level_per_eV_per_atom": 0.53, "mean_states_per_eV_per_atom_in_ranges_from_the_fermi_level": {"−1.5 to 0 eV": 0.6, "−0.3 to 0 eV": 0.55, "0 to 0.3 eV": 0.49, "0 to 1.5 eV": 0.37}, "shares_at_the_fermi_level_percent": {"Bi 6p": 34, "Pd 4d": 25, "Ba 5d": 19, "Sn 5p": 11, "Bi 6s": 3, "Sn 5s": 2, "the rest": 7}, "states_at_the_fermi_level_per_eV_per_atom_of_its_element": {"Ba 5d": 0.49, "Pd 4d": 0.33, "Sn 5s": 0.1, "Sn 5p": 0.57, "Bi 6s": 0.046, "Bi 6p": 0.6}}, "structure": {"cell": {"a": 4.832, "c": 10.932}, "sites": [["Ba", "2g", 0, 0.5, 0.2438], ["Pd", "1a", 0, 0, 0], ["Pd", "1b", 0.5, 0.5, 0], ["Pd", "2g", 0, 0.5, 0.6223], ["Sn", "1c", 0.5, 0.5, 0.5], ["Bi", "1d", 0, 0, 0.5], ["Bi", "2g", 0, 0.5, 0.8759]], "relaxed_in": "r²SCAN+rVV10", "starting_structure": "a calculated one from the Alexandria database"}, "ground_state": {"method": "r²SCAN+rVV10", "program": "our DFT code", "energy_above_hull_meV_per_atom": 29, "magnetic_order": "none"}, "notes_on_the_results": {"notes": ["Within 1.5 eV of the Fermi level the density of states, per eV and atom and averaged over about 0.1 eV, is highest (0.78) at −1.10 eV. Within 1.5 eV of the Fermi level it is lowest (0.25) at the upper end of that range."]}, "run_times": {"this_property": ["Our DFT code, r²SCAN+rVV10 single point with density of states, 2 runs (10 atoms, 256 k-points, 1,176-point k-mesh for the density of states): 59 to 62 s each on 16 vCPUs (AMD EPYC).", "Of these, the runs added for the analysis of the shells (methods run: r²SCAN+rVV10) used 16 vCPU-minutes.", "Of these, the runs added for the analysis of the Fermi level (methods run: r²SCAN+rVV10) used 17 vCPU-minutes.", "A calculation may also rest on runs that weren't added for it."]}}